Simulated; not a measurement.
{"formula": "BaBi3", "space_group": "Pm-3m", "property": "phonon-limited electrical resistivity", "method": {"name": "Harmonic phonons and their coupling to the electrons by linear response in PBEsol, with spin–orbit coupling, and then the Boltzmann equation, whose result our own script scales to the converged plasma energy", "program": "dft", "known_error": "In our tests on 16 heavy metals it gave 0.6 to 1.3 times the measured resistivities, and typically 0.85 times."}, "notes": ["The mesh of phonons stands for a supercell 15 Å wide. The electrons' smearing of 0.4 eV, with which the phonons were calculated, can hide a weak charge-density wave. For the sums over the Fermi surface, the phonons and their coupling were interpolated onto a much denser mesh.", "In our tests on 19 superconductors, which were without spin–orbit coupling, λ in PBEsol missed the value inferred from experiment by a factor of 1.4 on average.", "It's in PBEsol since we don't run r²SCAN's linear response with spin–orbit coupling.", "The remaining notes are on the crystal's structure and ground state.", "A real form can lie above another if it is made at high pressure or temperature. DFT can also misrank two forms, as r²SCAN puts rutile above anatase, and hcp Co above bcc."], "caution": "Some of these results are doubtful; see the notes after them.", "structure": {"cell": {"a": 5.108}, "sites": [["Ba", "1a", 0, 0, 0], ["Bi", "3c", 0, 0.5, 0.5]], "relaxed_in": "r²SCAN+rVV10", "starting_structure": "a calculated one from the Materials Project"}, "values": {"resistivity_300K_microohm_cm": 85, "resistivity_rise_300K_percent_per_K": 0.34, "resistivity_77K_microohm_cm": 21, "resistivity_of_8nm_wire_along_best_of_three_axes_300K_microohm_cm": 110, "current_weighted_mean_free_path_300K_nm": 2.4, "drude_lifetime_300K_fs": 2.8, "electronic_thermal_conductivity_by_wiedemann_franz_300K_W_per_m_K": 8.6, "plasma_energy_eV": 4.6, "root_mean_square_fermi_speed_1e6_m_per_s": 0.67, "states_of_both_spins_at_fermi_level_per_eV_per_atom": 0.58, "electron_phonon_coupling_lambda": 1.35, "transport_electron_phonon_coupling": 1.44, "phonon_energy_below_which_half_of_the_transport_coupling_lies_meV": 3.9, "phonon_energy_below_which_half_of_the_resistivity_at_77K_lies_meV": 3.8}, "measured": ["Measured on BaBi3 (P4/mmm): resistivity 160 μΩ cm (single crystal, 295 K, four-probe dc)."], "ground_state": {"method": "r²SCAN+rVV10", "program": "dft", "energy_above_hull_meV_per_atom": 47, "magnetic_order": "none"}, "notes_on_the_results": {"notes": ["A separate calculation in r²SCAN, without spin–orbit coupling, found an imaginary harmonic phonon, of 2.3i meV. So the crystal may distort, or its softest phonons may depend much on the method or the meshes, and these values may be well off.", "The values aren't for the structure given, but for the one to which it relaxes again in PBEsol without dispersion forces or spin–orbit coupling, where its volume is 2.8% smaller.", "Half of λ_tr comes from phonons under 3.9 meV. Phonons this soft may be real, or too soft. In our test, r²SCAN gave Cd such phonons, and two to three times its measured resistivity.", "In μΩ cm, the resistivity is 1207 times the transport coupling, λ_tr, over the square of the plasma energy in eV, times 1.00 for how fully 300 K excites the phonons, and times 1.03 for the rest: the current favours the states that scatter least, and the bands change within kT of the Fermi level. The rise with temperature and the value at 77 K are by Ziman's formula, which at 77 K lay 10 to 80% above the full Boltzmann equation in our tests.", "The mean free path is so short that a real crystal's resistivity would begin to saturate, below the value given. The wire is a square one along an edge of the cubic cell, whose walls scatter every electron diffusely. Wires in other directions may differ: in our two tests on cubic metals, they gave up to 7% more in NiAl, and about twice as much in ReO₃.", "The mean free path isn't scaled to the converged plasma energy, and its convergence with the mesh for the Fermi surface wasn't checked. With an eighth of the points on the mesh for the Fermi surface, the resistivity comes out 1% lower, and the wire's differs by 1%. The full mesh's density of states is within 3% of the converged one. The phonons' own mesh wasn't refined. The phonons were calculated directly at none of the wavevectors that would double the primitive cell, so an instability there could be missed.", "Its λ is over 1.3, and one so large is often overstated. In our test, three compounds with one got about two to three times the λ that measurements give. The resistivity rises with λ.", "The remaining notes are on the crystal's structure and ground state.", "Another structure of this formula, one built by analogy with a form of BaSb₃, in space group C2/m, lies 27 meV per atom below the crystal."]}, "run_times": {"this_property": ["PBEsol single point (4 atoms, 5×5×5 k-mesh): 4 s on 4 vCPUs (AMD EPYC).", "PBEsol relaxation, 2 runs (4 atoms, 4 steps): 4 s (250 k-points) and 9 s (13×13×13 k-mesh) on 4 vCPUs (AMD EPYC).", "PBEsol+SOC DFPT electron–phonon coupling with its ground state, Boltzmann resistivity and Eliashberg equations (4 atoms, 6×6×6 k-mesh, 3×3×3 q-mesh, 16×16×16 fine k- and q-mesh): 7.0 min on 60 vCPUs (Intel Xeon).", "Together these used 7.1 vCPU-hours."]}}